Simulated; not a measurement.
{"formula": "Hf2IrGe2", "space_group": "C2/m", "property": "orbital make-up of the electronic states", "method": {"name": "r²SCAN, with Löwdin's projections of the states", "program": "our DFT code", "known_error": "In our tests on 61 crystals, our DFT code and VASP agreed within 0.05 eV on a centre and 1 point on a share nine times in ten, but another choice of orbitals often changes a share by 10 to 60% of itself, and typically moves a centre by 0.1 eV, or by 0.3 for an early metal's d and 0.7 for a metal's p."}, "notes": ["Our DFT code projects the states on free atoms' orbitals, made orthogonal by Löwdin's method, and our own script averages over energy, so counts and shares are approximate.", "A shell's centre is the mean energy of the middle 80% of its filled states, over all its element's atoms, and its marks are the means around their 10% and 90% points. Its count includes its share of the bonds, so a formally empty shell has one too.", "Energies are from the Fermi level, and states are counted down to −12 eV, or −17 for Hf 5d, Ge 4s and Ge 4p. A shell may have gaps between its marks, so its centre is a mean and needn't be a level. Weight in a distant band can pull a mark far out, and the centre too.", "Densities of states are of both spins, and are converged to about 5%, except beside narrow peaks and in dips. Those at the Fermi level are averaged over about 0.1 eV, so beside a steep edge they take in its tail.", "The rest of the states lies in shells that aren't named, such as most elements' outer s, or in no orbital, as between the atoms. Most metals' empty p shells aren't projected on, so their neighbours' counts and shares take in part of that weight.", "These states are calculated without spin–orbit coupling, which would split Hf 5d and Ir 5d."], "structure": {"cell": {"a": 9.929, "b": 4.029, "c": 9.877, "beta": 116.72}, "sites": [["Hf", "4i", 0.0065, 0, 0.1778], ["Hf", "4i", 0.1828, 0, 0.6143], ["Ir", "4i", 0.2837, 0, 0.1742], ["Ge", "4i", 0.3567, 0, 0.9544], ["Ge", "4i", 0.4564, 0, 0.6125]], "relaxed_in": "r²SCAN", "starting_structure": "a calculated one from the Alexandria database"}, "values": {"filled_shells": {"Hf 5d": {"electrons_per_atom": 3.0, "centre_eV": -2.73, "lower_mark_eV": -7.3, "upper_mark_eV": -0.4}, "Ir 5d": {"electrons_per_atom": 8.0, "centre_eV": -3.57, "lower_mark_eV": -5.7, "upper_mark_eV": -1.5}, "Ge 4s": {"electrons_per_atom": 1.3, "centre_eV": -9.69, "lower_mark_eV": -11.6, "upper_mark_eV": -4.7}, "Ge 4p": {"electrons_per_atom": 3.0, "centre_eV": -3.98, "lower_mark_eV": -7.2, "upper_mark_eV": -1.2}}, "states_at_the_fermi_level_per_eV_per_atom": 0.44, "mean_states_per_eV_per_atom_in_ranges_from_the_fermi_level": {"−1.5 to 0 eV": 0.5, "−0.3 to 0 eV": 0.47, "0 to 0.3 eV": 0.42, "0 to 1.5 eV": 0.42}, "shares_at_the_fermi_level_percent": {"Hf 5d": 60, "Ir 5d": 19, "Ge 4p": 14, "Ge 4s": 1, "the rest": 6}, "states_at_the_fermi_level_per_eV_per_atom_of_its_element": {"Hf 5d": 0.66, "Ir 5d": 0.42, "Ge 4s": 0.014, "Ge 4p": 0.15}}, "ground_state": {"method": "r²SCAN", "program": "our DFT code", "energy_above_hull_meV_per_atom": 42, "magnetic_order": "none"}, "notes_on_the_results": {"notes": ["Within 1.5 eV of the Fermi level the density of states, per eV and atom and averaged over about 0.1 eV, is highest (0.68) at +0.90 eV. Within 1.5 eV of the Fermi level it is lowest (0.23) at +0.50 eV.", "The remaining notes are on the crystal's structure and ground state.", "Another structure of this formula, one from Alexandria in space group P4/mbm, lies 5 meV per atom below the crystal."]}, "run_times": {"this_property": ["Our DFT code, r²SCAN single point with density of states (10 atoms, 10×10×10 k-mesh, 18×18×18 k-mesh for the density of states): 1.8 min on 16 vCPUs (AMD EPYC)."]}}